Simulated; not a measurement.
{"material": "amorphous SiO₂/largely crystalline HfO₂ with an oxide layer of 75% Sc and 25% In", "family": "dipole layers between amorphous silica and largely crystalline hafnia", "design": {"dopant": "Sc", "codopant": "In", "share": 25}, "added_cations_1e14_per_cm2": {"In": 1.81, "Sc": 5.44}, "method": "Learned potentials made this structure. NEP89 quenched the two films, and PET-MAD relaxed them, and then, with every mass set to 25 u, melted the middle of the stack at 5000 K, held it at 3200 K for 4.5 ps, cooled it to 1400 K in 9 ps and then to 100 K, and relaxed it. r²SCAN at 500 eV (PAW, Γ point, dipole correction) then relaxed it for up to 12 steps, towards 0.12 eV/Å. Atoms tagged 0 stayed where the potentials put them, and those tagged 2 moved as one body. The undoped stacks' and crystalline oxides' values were calculated beforehand in the DFT code, with the same PAW files. A threshold shift is the vacuum step of a blank, which is the same stack with a layer of HfO₂, less this stack's.", "check_against_measurements": "This method missed its check: for six elements, differences between mean shifts were 0.32 V off, where 0.25 was allowed and predicting no change gives 0.44. That supports a large change's direction, and not its size. The other quantities are unchecked. No measured shift was compared for In. Measured with Sc alone, in other stacks: −0.05 V for a whole film of its oxide, with fixed charge taken out (Adachi et al., ECS Transactions 11(4), 157, 2007).", "limits": "There is no silicon channel, gate metal or fixed charge, and the layer was put at the interface by hand. The potentials have no explicit long-range electrostatics. PET-MAD's energies favour large dipoles more than r²SCAN's do, so it probably exaggerates differences between layers. The slab's free faces can set its gap. The melt's height is fixed by an assumed volume for each oxide, which the added thickness mostly repeats.", "note": "This is one small glass. Its step scatters from glass to glass by 0.6 to 1.2 V, depending on the layer, so only the mean of many is a prediction. A state's shares are as the DFT code divides it among the atoms, and another division would give other shares.", "zero_of_the_shifts": "The blank only adds HfO₂ to HfO₂, which should shift nothing, yet its vacuum step lies 0.26 ± 0.05 V from that of the stack with no layer, for an unknown cause. So the zero of these shifts is unsure by about that much, and those from the blank were mostly more negative than the measured ones. This layer's mean shift is negative from the blank and positive from the stack with no layer, so the calculation doesn't show which way it moves a threshold.", "threshold_shift_of_all_cells_V": {"mean": -0.006, "standard_error": 0.071, "cells": 124, "mean_from_the_stack_with_no_layer": 0.261}, "r2SCAN": {"vacuum_step_hafnia_less_silica_eV": -1.848, "slab_gap_eV": 4.146, "highest_filled_state_shares": {"O": 0.95, "Si": 0.03, "Hf": 0.0, "Sc": 0.0, "In": 0.02}, "lowest_empty_state_shares": {"O": 0.36, "Si": 0.01, "Hf": 0.27, "Sc": 0.36, "In": 0.01}, "threshold_shift_V": -0.08, "largest_force_left_eV_per_angstrom": 0.058, "dopants": {"In": {"effective_coordination_number": 4.26, "oxygen_bond_angstrom": 2.077, "share_of_its_oxygens_on_Si": 0.89, "share_of_its_oxygens_on_Hf": 0.22}, "Sc": {"effective_coordination_number": 5.39, "oxygen_bond_angstrom": 2.109, "share_of_its_oxygens_on_Si": 0.36, "share_of_its_oxygens_on_Hf": 0.72}}, "Si_O_Si_bridges": 41, "oxygens_on_one_Si": 14, "O_O_bonds": 0}, "structure_from_the_learned_potentials": {"cell_angstrom": [10.5, 10.5, 29.0], "elements": "O O O O Si O O Si Si Si O O Si O O O O Si Si O O O O O Si Si O Si O O O O O Si Si Si O Si Si Si Si O O O O O O Si O O O O O O O O O O Si Si Si O O Si O O Si O O O Si O O O O O Hf O O Hf O O O O Hf O O O O O O O Hf O Hf O Hf O O Hf O O Hf Hf Hf Hf O Hf Hf O O Hf O O Hf O O O O O O Hf Hf O Hf O O O O O Hf Hf Hf O O Hf O Hf O O Hf O O O Sc O In Sc O O Sc O Sc In O O O O Sc O O Sc O O", "tags": "10110100000110001001000101100101011111111000110110010101111011101001000121111222212212211111221112221112111221121212212121112112121222221221122211111111111111111111", "positions_angstrom": [[2.253, 6.216, 10.725], [8.428, 9.501, 7.582], [1.317, 2.347, 9.737], [9.503, 4.564, 12.916], [6.46, 1.243, 6.106], [6.411, 9.425, 13.05], [7.334, 5.438, 5.822], [0.918, 10.482, 6.62], [5.293, 10.36, 8.35], [8.407, 6.592, 6.281], [3.147, 2.494, 6.189], [7.606, 4.015, 14.879], [5.856, 0.362, 13.632], [2.041, 4.934, 6.159], [6.105, 4.55, 8.072], [6.341, 0.931, 7.698], [4.908, 10.347, 9.96], [0.314, 2.493, 8.432], [7.405, 8.448, 8.278], [2.253, 9.882, 10.054], [0.814, 1.424, 7.342], [8.409, 8.034, 5.45], [5.873, 8.886, 7.889], [4.704, 5.411, 10.078], [0.693, 5.272, 7.026], [3.697, 9.445, 10.636], [3.579, 9.317, 12.264], [3.574, 0.929, 6.234], [9.287, 2.164, 8.826], [5.322, 2.971, 10.176], [3.861, 0.274, 7.71], [1.211, 1.023, 12.294], [2.281, 0.068, 5.722], [0.798, 9.463, 9.461], [0.889, 10.113, 15.963], [8.114, 4.909, 13.618], [5.869, 9.928, 17.632], [0.88, 6.412, 9.854], [9.195, 1.372, 10.26], [5.403, 5.365, 13.012], [1.743, 2.21, 11.342], [7.872, 6.982, 7.773], [10.147, 10.115, 5.671], [5.003, 0.852, 5.436], [4.073, 7.959, 10.098], [0.399, 7.963, 9.986], [0.218, 3.897, 7.691], [4.811, 2.642, 11.699], [1.328, 3.671, 11.962], [9.927, 5.966, 6.256], [1.153, 6.205, 8.254], [3.35, 2.032, 11.469], [7.592, 0.254, 5.445], [4.497, 6.589, 12.315], [3.555, 4.084, 8.199], [5.66, 1.552, 12.543], [10.348, 5.296, 10.49], [4.668, 3.958, 12.678], [10.3, 4.077, 11.6], [6.264, 4.364, 6.44], [3.829, 6.539, 10.772], [10.208, 0.042, 10.03], [8.345, 6.335, 14.36], [4.898, 4.13, 9.113], [9.592, 2.657, 11.229], [6.743, 2.852, 5.991], [3.355, 4.049, 6.574], [6.936, 5.118, 12.506], [0.94, 9.397, 7.824], [4.732, 4.597, 5.885], [8.635, 9.6, 5.973], [7.48, 8.359, 9.859], [4.532, 9.703, 21.749], [8.903, 8.193, 16.054], [7.87, 0.755, 10.86], [5.882, 4.487, 19.576], [9.754, 4.595, 18.374], [7.301, 0.957, 23.509], [2.003, 9.702, 21.543], [0.761, 2.704, 23.131], [7.3, 7.959, 23.52], [3.436, 9.681, 18.018], [7.3, 4.452, 23.515], [4.857, 4.458, 23.557], [4.395, 1.008, 18.235], [4.857, 7.952, 23.56], [4.536, 2.706, 21.744], [8.4, 7.834, 19.875], [2.157, 0.552, 15.697], [8.418, 4.524, 19.926], [3.165, 4.514, 19.854], [4.492, 10.371, 14.385], [6.006, 2.704, 23.138], [9.779, 9.703, 21.752], [9.901, 7.717, 14.293], [0.798, 9.254, 14.566], [7.006, 2.789, 19.384], [4.858, 0.956, 23.56], [7.252, 6.212, 21.56], [6.004, 9.703, 23.141], [6.87, 0.863, 14.818], [3.12, 7.897, 19.948], [9.535, 1.274, 18.029], [0.755, 6.204, 23.134], [1.764, 2.683, 19.394], [1.946, 9.574, 19.409], [0.713, 0.733, 19.155], [3.417, 7.954, 22.029], [6.0, 6.205, 23.141], [8.349, 6.204, 17.828], [0.302, 2.901, 17.909], [8.664, 7.956, 22.042], [0.458, 6.196, 17.751], [7.25, 9.705, 21.556], [6.953, 6.265, 19.408], [4.534, 6.206, 21.741], [10.113, 4.458, 23.562], [8.423, 1.154, 19.847], [2.054, 7.957, 23.507], [7.68, 1.078, 17.193], [9.78, 6.207, 21.748], [1.891, 6.254, 19.454], [7.047, 9.777, 19.43], [3.15, 0.948, 19.89], [3.42, 4.455, 22.026], [6.174, 8.245, 15.825], [0.867, 6.488, 14.778], [2.007, 2.706, 21.543], [5.912, 8.034, 19.3], [2.054, 4.451, 23.5], [4.757, 8.11, 17.415], [3.422, 0.954, 22.026], [8.668, 4.456, 22.04], [10.114, 0.955, 23.56], [9.783, 2.708, 21.748], [0.759, 9.702, 23.133], [0.679, 4.524, 19.769], [8.671, 0.955, 22.038], [2.054, 0.952, 23.497], [3.603, 7.95, 15.668], [9.645, 7.886, 18.128], [2.004, 6.21, 21.547], [10.111, 7.952, 23.564], [7.256, 2.71, 21.554], [7.075, 6.46, 15.933], [3.182, 2.693, 17.994], [7.952, 9.329, 11.516], [1.878, 7.091, 16.258], [5.629, 2.755, 17.566], [9.334, 8.401, 12.616], [4.371, 4.496, 18.214], [5.739, 6.146, 17.539], [7.043, 2.541, 16.096], [2.442, 0.091, 13.624], [0.965, 8.918, 17.168], [0.608, 8.011, 19.554], [5.849, 1.042, 19.633], [10.014, 0.418, 16.259], [7.575, 9.863, 16.219], [3.125, 6.266, 17.778], [5.499, 6.054, 14.483], [4.801, 8.223, 14.028], [8.308, 3.231, 17.783], [8.649, 9.649, 18.179]]}, "structure_after_r2SCAN": {"cell_angstrom": [10.5, 10.5, 29.0], "elements": "O O O O Si O O Si Si Si O O Si O O O O Si Si O O O O O Si Si O Si O O O O O Si Si Si O Si Si Si Si O O O O O O Si O O O O O O O O O O Si Si Si O O Si O O Si O O O Si O O O O O Hf O O Hf O O O O Hf O O O O O O O Hf O Hf O Hf O O Hf O O Hf Hf Hf Hf O Hf Hf O O Hf O O Hf O O O O O O Hf Hf O Hf O O O O O Hf Hf Hf O O Hf O Hf O O Hf O O O Sc O In Sc O O Sc O Sc In O O O O Sc O O Sc O O", "tags": "10110100000110001001000101100101011111111000110110010101111011101001000121111222212212211111221112221112111221121212212121112112121222221221122211111111111111111111", "positions_angstrom": [[2.214, 6.222, 10.701], [8.428, 9.501, 7.582], [1.32, 2.396, 9.735], [9.439, 4.701, 12.833], [6.46, 1.243, 6.106], [6.428, 9.619, 12.928], [7.334, 5.438, 5.822], [0.918, 10.482, 6.62], [5.293, 10.36, 8.35], [8.407, 6.592, 6.281], [3.147, 2.494, 6.189], [7.54, 4.47, 14.776], [5.911, 0.573, 13.489], [2.041, 4.934, 6.159], [6.105, 4.55, 8.072], [6.341, 0.931, 7.698], [4.908, 10.368, 9.954], [0.314, 2.493, 8.432], [7.405, 8.448, 8.278], [2.207, 9.981, 10.057], [0.814, 1.424, 7.342], [8.409, 8.034, 5.45], [5.873, 8.886, 7.889], [4.679, 5.447, 10.035], [0.693, 5.272, 7.026], [3.656, 9.491, 10.565], [3.598, 9.382, 12.197], [3.574, 0.929, 6.234], [9.287, 2.164, 8.826], [5.278, 2.991, 10.167], [3.861, 0.274, 7.71], [1.155, 1.09, 12.261], [2.281, 0.068, 5.722], [0.768, 9.505, 9.457], [0.85, 10.483, 15.779], [8.065, 5.22, 13.432], [5.802, 10.311, 17.298], [0.851, 6.446, 9.828], [9.171, 1.419, 10.254], [5.364, 5.555, 12.873], [1.692, 2.293, 11.344], [7.872, 6.982, 7.773], [10.147, 10.115, 5.671], [5.003, 0.852, 5.436], [3.939, 8.014, 9.945], [0.396, 7.998, 9.971], [0.218, 3.897, 7.691], [4.762, 2.79, 11.691], [1.268, 3.752, 11.949], [9.927, 5.966, 6.256], [1.153, 6.205, 8.254], [3.305, 2.137, 11.571], [7.592, 0.254, 5.445], [4.455, 6.746, 12.165], [3.555, 4.084, 8.199], [5.728, 1.766, 12.437], [10.295, 5.348, 10.435], [4.633, 4.125, 12.644], [10.248, 4.147, 11.553], [6.264, 4.364, 6.44], [3.772, 6.597, 10.651], [10.157, 0.067, 10.022], [8.284, 6.716, 14.024], [4.898, 4.13, 9.113], [9.56, 2.711, 11.22], [6.743, 2.852, 5.991], [3.355, 4.049, 6.574], [6.879, 5.316, 12.314], [0.94, 9.397, 7.824], [4.732, 4.597, 5.885], [8.635, 9.6, 5.973], [7.455, 8.332, 9.859], [4.459, 10.126, 21.393], [8.948, 8.546, 15.8], [7.792, 0.864, 10.772], [5.814, 4.858, 19.252], [9.712, 4.986, 18.026], [7.228, 1.38, 23.153], [1.93, 10.124, 21.187], [0.688, 3.126, 22.775], [7.227, 8.382, 23.164], [3.392, 10.075, 17.686], [7.227, 4.875, 23.159], [4.784, 4.88, 23.201], [4.321, 1.401, 17.874], [4.784, 8.374, 23.204], [4.463, 3.128, 21.388], [8.35, 8.185, 19.55], [2.094, 0.94, 15.492], [8.36, 4.92, 19.568], [3.101, 4.925, 19.494], [4.533, 10.662, 14.238], [5.933, 3.127, 22.782], [9.706, 10.126, 21.396], [9.911, 7.988, 14.074], [0.93, 9.388, 14.55], [6.943, 3.181, 19.043], [4.786, 1.379, 23.204], [7.179, 6.635, 21.204], [5.931, 10.126, 22.785], [6.962, 1.126, 14.603], [3.076, 8.314, 19.585], [9.492, 1.667, 17.728], [0.682, 6.627, 22.778], [1.716, 3.097, 19.038], [1.872, 9.969, 19.053], [0.644, 1.162, 18.867], [3.344, 8.376, 21.673], [5.927, 6.627, 22.785], [8.29, 6.57, 17.5], [0.258, 3.296, 17.564], [8.592, 8.378, 21.686], [0.414, 6.611, 17.424], [7.177, 10.128, 21.2], [6.894, 6.642, 19.083], [4.462, 6.628, 21.385], [10.04, 4.88, 23.206], [8.359, 1.557, 19.529], [1.981, 8.38, 23.151], [7.594, 1.416, 17.004], [9.708, 6.63, 21.392], [1.837, 6.666, 19.105], [6.966, 10.232, 19.076], [3.086, 1.368, 19.524], [3.348, 4.878, 21.67], [6.192, 8.544, 15.598], [0.848, 6.719, 14.502], [1.934, 3.129, 21.187], [5.885, 8.437, 18.966], [1.981, 4.874, 23.144], [4.713, 8.484, 17.138], [3.349, 1.377, 21.67], [8.595, 4.879, 21.685], [10.041, 1.378, 23.204], [9.71, 3.13, 21.392], [0.686, 10.124, 22.777], [0.614, 4.93, 19.423], [8.598, 1.378, 21.682], [1.981, 1.374, 23.141], [3.593, 8.306, 15.361], [9.603, 8.264, 17.88], [1.931, 6.633, 21.191], [10.038, 8.375, 23.208], [7.183, 3.132, 21.198], [7.047, 6.737, 15.697], [3.127, 3.105, 17.632], [7.932, 9.452, 11.4], [1.831, 7.528, 15.906], [5.585, 3.144, 17.224], [9.504, 8.81, 12.432], [4.32, 4.898, 17.862], [5.677, 6.5, 17.262], [7.014, 2.856, 15.841], [2.526, 0.274, 13.515], [0.917, 9.398, 17.067], [0.551, 8.376, 19.312], [5.765, 1.457, 19.292], [9.943, 0.77, 15.952], [7.585, 10.176, 15.977], [3.082, 6.707, 17.443], [5.472, 6.303, 14.309], [4.819, 8.422, 13.791], [8.275, 3.59, 17.446], [8.614, 10.023, 17.904]]}, "run_times": ["melt and quench of 2 cells with the learned potential PET-MAD, 64 runs (164 atoms): 2,433 to 5,319 s each on 4 vCPUs (AMD EPYC, Intel Xeon).", "r²SCAN relaxation, 126 runs (164 atoms): 102 to 1,076 s each on 16 vCPUs (AMD EPYC, Intel Xeon).", "HSE06 single point, 4 runs (164 atoms): 652 to 1,494 s each on 16 vCPUs (AMD EPYC, Intel Xeon)."]}